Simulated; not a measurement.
{"formula": "Sr2Pt3O8", "space_group": "R-3m", "property": "lattice thermal conductivity", "of": {"temperature_K": 300}, "method": {"name": "the phonons' Boltzmann equation with three-phonon, four-phonon and isotope scattering, and wave-like tunnelling between branches, on forces from r²SCAN", "program": "The DFT code, phono3py 4.13 and FourPhonon 1.3, with our own scripts for the force constants", "known_error": "In our test of r²SCAN near 300 K on 44 crystals that are bonded in three dimensions, it lay typically 13% above single crystals' measured values and 50% above polycrystals', and one in ten was off by a factor of 2."}, "notes": ["The conductivity is a mean over directions, for the perfect lattice as it is at 0 K, whether or not that survives to this temperature.", "The force constants were fitted to the forces in 88 randomly displaced supercells, with Born charges found by perturbation theory with r²SCAN.", "The strongest bonds set the cubic forces' share, which says little of a loosely held atom.", "The carriers' medians are weighted by the heat that each mode carries, and that of the free path needn't be the product of the other two. These medians follow whichever modes still carry the heat, so more scattering can raise them.", "Branches are counted from the lowest at each wavevector.", "The phonons' mesh has 729 wavevectors, and a listed mode's share of the heat is that of all its equivalent wavevectors together. The modes nearest Γ also stand for the longer waves that the mesh misses, so their shares, and those of the lowest frequencies, depend on the mesh.", "Tunnelling between branches is in the conductivity, and is left out of the shares of the heat and of the medians.", "The grains' walls are taken to scatter every phonon. The values by axis within one grain include tunnelling.", "The crystal is taken as perfectly ordered, and any mixing of its elements on one kind of site, as in a solid solution, would usually lower the conductivity, and greatly if their masses differ widely.", "An element's sites are numbered in the order in which the structure lists them.", "Wavevectors q are in the reciprocal axes of the conventional cell.", "The values leave out spin–orbit coupling."], "caution": "The crystal's structure or ground state is in some doubt; see the notes after the results.", "values": {"conductivity_W_per_m_K": 21, "conductivity_by_axis_W_per_m_K": {"a": 25, "b": 25, "c": 14}, "isotopically_pure_conductivity_W_per_m_K": 21, "conductivity_in_100_nm_grains_W_per_m_K": 10, "conductivity_by_axis_within_one_100_nm_grain_W_per_m_K": {"a": 12, "b": 12, "c": 6.0}, "frequency_below_which_heat_is_carried_in_100_nm_grains_cm-1": {"50%": 83, "90%": 222}, "percent_of_heat_by_the_lowest_three_branches_in_100_nm_grains": 59, "lattice_thermal_diffusivity_mm2_per_s": 9.7, "isochoric_heat_capacity_MJ_per_m3_K": 2.19, "heat_carriers": {"median_free_path_nm": 110, "median_speed_km_per_s": 2.6, "median_lifetime_ps": 37, "percent_of_heat_capacity_that_carries_half_the_heat": 1.5}, "frequency_below_which_heat_is_carried_cm-1": {"50%": 61, "90%": 169}, "percent_of_heat_by_frequency_cm-1": {"0 to 25": 14, "25 to 50": 28, "50 to 75": 24, "75 to 100": 12, "100 to 125": 6, "125 to 150": 4, "150 to 175": 2, "175 to 200": 2, "200 to 225": 3, "over 225": 5}, "percent_of_heat_by_branch": {"1": 24, "2": 25, "3": 28, "4": 5, "5": 2, "6": 1, "7 to 39": 14}, "modes_that_carry_the_most_heat": [{"branch": 3, "at": "q = (1/9, 0, 0)", "equivalent_wavevectors": 6, "frequency_cm-1": 36, "speed_km_per_s": 5.3, "lifetime_ps": 140, "percent_of_heat": 6.0}, {"branch": 3, "at": "q = (0, 1/9, 1/3)", "equivalent_wavevectors": 6, "frequency_cm-1": 45, "speed_km_per_s": 4.8, "lifetime_ps": 84, "percent_of_heat": 2.6}, {"branch": 2, "at": "q = (1/9, 0, 0)", "equivalent_wavevectors": 6, "frequency_cm-1": 18, "speed_km_per_s": 2.6, "lifetime_ps": 230, "percent_of_heat": 2.5}, {"branch": 3, "at": "q = (1/9, 1/9, 1/3)", "equivalent_wavevectors": 12, "frequency_cm-1": 66, "speed_km_per_s": 4.7, "lifetime_ps": 50, "percent_of_heat": 2.4}, {"branch": 1, "at": "q = (1/9, 0, 0)", "equivalent_wavevectors": 6, "frequency_cm-1": 13, "speed_km_per_s": 2.1, "lifetime_ps": 350, "percent_of_heat": 2.2}, {"branch": 3, "at": "q = (1/9, 0, 1/3)", "equivalent_wavevectors": 6, "frequency_cm-1": 43, "speed_km_per_s": 4.5, "lifetime_ps": 80, "percent_of_heat": 2.2}, {"branch": 2, "at": "q = (0, 1/9, 1/3)", "equivalent_wavevectors": 6, "frequency_cm-1": 24, "speed_km_per_s": 2.6, "lifetime_ps": 240, "percent_of_heat": 2.2}, {"branch": 1, "at": "q = (1/9, 0, 1/3)", "equivalent_wavevectors": 6, "frequency_cm-1": 24, "speed_km_per_s": 2.5, "lifetime_ps": 230, "percent_of_heat": 2.0}], "heat_capacity_weighted_anharmonic_linewidth_percent_of_frequency": 0.69, "cubic_forces_at_classical_thermal_displacements_percent_of_harmonic": 13, "four_phonon_percent_of_heat_carrying_phonons_scattering": 3, "tunnelling_percent_of_conductivity": 1}, "structure": {"cell": {"a": 6.322, "c": 16.121}, "sites": [["Sr", "6c", 0, 0, 0.3559], ["Pt", "9d", 0.5, 0, 0.5], ["O", "6c", 0, 0, 0.1082], ["O", "18h", 0.1471, 0.8529, 0.2327]], "relaxed_in": "r²SCAN", "starting_structure": "a calculated one, made by putting other elements into a structure from the Materials Project or the Crystallography Open Database and relaxing it with the learned potential PET-OMat"}, "ground_state": {"method": "r²SCAN", "program": "dft", "energy_above_hull_meV_per_atom": 0, "magnetic_order": "none"}, "notes_on_the_results": {"notes": ["The conductivity would be 3% higher without four-phonon scattering, and 1% lower in the relaxation-time approximation.", "Our own correction for the longest sound waves, which phono3py's mesh samples poorly, gives 11% of the conductivity.", "By the fitted force constants, the lowest optical mode at Γ is 128 cm⁻¹, moving the atoms mostly perpendicular to c, with 87% of its kinetic energy on Pt and 13% on O (13% on O2); and the lowest mode of the waves that double the cell, at q = (0, 1/2, 1), is 52 cm⁻¹, moving the atoms mostly perpendicular to c, with 57% of its kinetic energy on Pt, 26% on Sr and 17% on O (13% on O2). A mode can be low because its atoms are heavy, so these shares needn't show which atom is held most loosely.", "A separate calculation of its harmonic spectrum, by frozen waves, found no imaginary mode at its own wavevectors.", "The remaining notes are on the crystal's structure and ground state.", "In our tests on compounds of Rh, Ir, Pd, Pt or Au with oxygen or a halogen, so narrow a gap in r²SCAN was typically 45 to 65% narrower than HSE06's, which may itself be too wide."]}, "run_times": {"this_property": ["Drawing of randomly displaced supercells: 1 s on 4 vCPUs (Intel Xeon).", "r²SCAN single point, 78 runs: from 9 s (65 atoms, 6 k-points) to 26 s (65 atoms, 18 k-points) on 16 vCPUs (AMD EPYC), summing to 18 min.", "r²SCAN single point, 14 runs (39 atoms): from 19 s (9 k-points) to 30 s (12 k-points) on 4 vCPUs (AMD EPYC), summing to 5.8 min.", "r²SCAN DFPT permittivity and Born charges with their ground state (13 atoms, 5×5×5 k-mesh, further k-points of its own for the field's response): 21 s on 16 vCPUs (AMD EPYC).", "phono3py and FourPhonon, phonon Boltzmann transport with three-phonon scattering and randomly sampled four-phonon processes, after a fit of force constants to given forces (13 atoms, 729 three-phonon q-points): 4.5 min on 16 vCPUs (AMD EPYC).", "Together these used 6.5 vCPU-hours."]}}